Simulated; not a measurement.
{"formula": "Ca2MoO4", "space_group": "Pbca", "property": "magnetic ground state among collinear orders", "method": {"name": "r²SCAN+U (U = 2.7 eV on Mo)", "program": "dft", "known_error": "On oxides and halides with a U in our tests, it told rightly whether a magnet has a net moment or is an antiferromagnet in 158 of 184, missed measured ordered moments by 0.3 μB on average, and gave an order to 10 of 11 that really have none. Its competing phases and elements may have used one too. Put on one zero, their energies agreed within 0.13 meV per atom in nine of ten, but about one magnetic run in fifty ended in another state."}, "notes": ["The moments are spins alone, and a site's is that within a sphere whose radius is about 0.4 of its atom's shortest bond. That holds only a third to three quarters of a 4d or 5d ion's spin.", "The gap in r²SCAN+U may be too narrow, but a U on Mo or W can also open a gap in a crystal that is really a metal."], "caution": "Some of these results are doubtful; see the notes after them.", "values": {"magnetic_order": "antiferromagnetic", "kind_of_order_is_decided_in_this_method": true, "net_moment_μB_per_formula_unit": 0.0, "site_moments_μB": {"Mo": [1.06, -1.06]}, "list_of_orders": [{"order": "the ground state's order (spins opposed in all of the Mo–Mo pairs at 3.98 Å, none at 5.57 Å, none at 6.47 Å and all at 6.50 Å)", "energy_meV_per_magnetic_atom": -38}, {"order": "spins opposed in all of the Mo–Mo pairs at 3.98 Å, none at 5.57 Å, all at 6.47 Å and none at 6.50 Å", "energy_meV_per_magnetic_atom": -38}, {"order": "spins opposed in all of the Mo–Mo pairs at 3.98 Å, none at 5.57 Å, half at 6.47 Å and half at 6.50 Å", "energy_meV_per_magnetic_atom": -38}, {"order": "spins opposed in half of the Mo–Mo pairs at 3.98 Å, all at 5.57 Å, half at 6.47 Å and half at 6.50 Å", "energy_meV_per_magnetic_atom": -21}, {"order": "parallel spins", "energy_meV_per_magnetic_atom": 0}]}, "structure": {"cell": {"a": 5.575, "b": 5.692, "c": 11.647}, "sites": [["Ca", "8c", 0.0089, 0.0553, 0.35], ["Mo", "4a", 0, 0, 0], ["O", "8c", 0.0875, 0.0356, 0.8334], ["O", "8c", 0.1971, 0.2103, 0.5333]], "relaxed_in": "r²SCAN+U (U = 2.7 eV on Mo)", "starting_structure": "a calculated one from the Alexandria database"}, "ground_state": {"method": "r²SCAN+U", "program": "dft", "energy_above_hull_meV_per_atom": 22}, "notes_on_the_results": {"notes": ["By their coarse meshes of k-points, the list's energies can be several meV off.", "Spins are opposed in all of the Mo–Mo pairs at 3.98 Å and in none at 5.58 Å. The spins form alternating (010) layers, 2.8 Å apart. The pairs that O bridges at over 140° are Mo–O–Mo at 3.98 Å (150°), all opposed.", "This is the lowest state found from 15 collinear starts. The list's distances and energies, per Mo, are from rougher runs with fewer k-points, on the structure relaxed from parallel spins. With the two compared states relaxed and with the full k-points, this state lies 43 meV per Mo below parallel spins. The list leaves out further states, from −20 up.", "The electrons with a U may settle in several states, and this is the lowest that a search found in this cell."]}}